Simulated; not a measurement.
{"formula": "LaPd2Au3", "space_group": "Imm2", "property": "band gap", "method": {"name": "HSE06, without phonons or spin–orbit coupling, but for the values that name the coupling", "program": "dft", "known_error": "In our tests HSE06 closed several narrow gaps, of up to 0.3 eV, and an optical one of 0.75 eV. A zero can also be false where the real crystal has a lower symmetry."}, "structure": {"cell": {"a": 5.442, "b": 5.542, "c": 7.691}, "sites": [["La", "2a", 0, 0, 0], ["Pd", "4d", 0, 0.2493, 0.3712], ["Au", "2b", 0, 0.5, 0.7461], ["Au", "4c", 0.2491, 0, 0.6196]], "relaxed_in": "r²SCAN", "starting_structure": "a guess, made by putting other elements into another crystal's structure, and relaxing or resizing it with learned potentials"}, "values": {"band_gap_eV": 0.0, "band_gap_with_spin_orbit_eV": 0.0}, "ground_state": {"method": "r²SCAN", "program": "dft", "energy_above_hull_meV_per_atom": 0, "band_gap_eV": 0.0, "band_gap_with_spin_orbit_eV": 0.0, "magnetic_order": "none"}, "notes_on_the_results": {"notes": ["When HSE06 is made self-consistent with spin–orbit coupling, there is still no gap."]}, "run_times": {"this_property": ["HSE06 single point with band energies (6 atoms, 5×5×5 k-mesh, bands at 11 k-points): 27 s on 16 vCPUs (AMD EPYC).", "r²SCAN+SOC single point with band energies (6 atoms, 6×6×6 k-mesh, with a search for the band edges over many further k-points): 14 s on 16 vCPUs (AMD EPYC).", "HSE06+SOC single point with band energies (6 atoms, 5×5×5 k-mesh, bands at 3 k-points): 4.0 min on 16 vCPUs (AMD EPYC).", "Together these used 74 vCPU-minutes."]}}